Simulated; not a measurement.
{"material": "amorphous SiO₂/largely crystalline HfO₂ with an oxide layer of 75% Mo and 25% Ba", "family": "dipole layers between amorphous silica and largely crystalline hafnia", "design": {"dopant": "Mo", "codopant": "Ba", "share": 25}, "added_cations_1e14_per_cm2": {"Ba": 1.81, "Mo": 5.44}, "method": "Learned potentials made this structure. NEP89 quenched the two films, and PET-MAD relaxed them, and then, with every mass set to 25 u, melted the middle of the stack at 5000 K, held it at 3200 K for 4.5 ps, cooled it to 1400 K in 9 ps and then to 100 K, and relaxed it. r²SCAN at 500 eV (PAW, Γ point, dipole correction) then relaxed it for up to 12 steps, towards 0.12 eV/Å. Atoms tagged 0 stayed where the potentials put them, and those tagged 2 moved as one body. The undoped stacks' and crystalline oxides' values were calculated beforehand in the DFT code, with the same PAW files. A threshold shift is the vacuum step of a blank, which is the same stack with a layer of HfO₂, less this stack's.", "check_against_measurements": "This method missed its check: for six elements, differences between mean shifts were 0.32 V off, where 0.25 was allowed and predicting no change gives 0.44. That supports a large change's direction, and not its size. The other quantities are unchecked. No measured shift was compared for Ba. No measured shift was compared for Mo.", "limits": "There is no silicon channel, gate metal or fixed charge, and the layer was put at the interface by hand. The potentials have no explicit long-range electrostatics. PET-MAD's energies favour large dipoles more than r²SCAN's do, so it probably exaggerates differences between layers. The slab's free faces can set its gap. The melt's height is fixed by an assumed volume for each oxide, which the added thickness mostly repeats.", "note": "This is one small glass. Its step scatters from glass to glass by 0.6 to 1.2 V, depending on the layer, so only the mean of many is a prediction. A state's shares are as the DFT code divides it among the atoms, and another division would give other shares.", "zero_of_the_shifts": "The blank only adds HfO₂ to HfO₂, which should shift nothing, yet its vacuum step lies 0.26 ± 0.05 V from that of the stack with no layer, for an unknown cause. So the zero of these shifts is unsure by about that much, and those from the blank were mostly more negative than the measured ones.", "threshold_shift_of_all_cells_V": {"mean": -0.727, "standard_error": 0.089, "cells": 125, "mean_from_the_stack_with_no_layer": -0.458}, "r2SCAN": {"vacuum_step_hafnia_less_silica_eV": -0.048, "slab_gap_eV": 1.723, "highest_filled_state_shares": {"Si": 0.0, "O": 0.94, "Hf": 0.04, "Mo": 0.0, "Ba": 0.02}, "lowest_empty_state_shares": {"Si": 0.0, "O": 0.37, "Hf": 0.02, "Mo": 0.6, "Ba": 0.0}, "threshold_shift_V": -1.747, "largest_force_left_eV_per_angstrom": 0.106, "dopants": {"Ba": {"effective_coordination_number": 4.84, "oxygen_bond_angstrom": 2.661, "share_of_its_oxygens_on_Si": 0.18, "share_of_its_oxygens_on_Hf": 0.36}, "Mo": {"effective_coordination_number": 3.89, "oxygen_bond_angstrom": 1.79, "share_of_its_oxygens_on_Si": 0.09, "share_of_its_oxygens_on_Hf": 0.32}}, "Si_O_Si_bridges": 47, "oxygens_on_one_Si": 2, "O_O_bonds": 0}, "structure_from_the_learned_potentials": {"cell_angstrom": [10.5, 10.5, 30.0], "elements": "Si O O Si O O Si O O O O O O O O O O O Si Si O Si O O O O Si Si O O Si O O Si Si O Si O Si Si O O O O Si Si O O O O O O O Si Si O O O Si Si Si O O Si O O O Si O O O Si O O O O Hf O O O O Hf O O O O Hf O O O O O O Hf O Hf O O Hf O O O O Hf Hf Hf Hf Hf O Hf Hf Hf Hf O Hf Hf Hf O Hf O O O O Hf O Hf O O O O O O O O O O Hf O O Hf O Hf O O O O Mo Mo Ba O Mo O Mo O O O O Ba O O O O O O O Mo O Mo O O O O", "tags": "0010011010001101100100001001101110110010011110000110110111001001011101011112112111121122221212222122122211212111212211221112211122121222112221121111111111111111111111111111", "positions_angstrom": [[9.808, 4.388, 5.866], [6.827, 3.411, 7.66], [9.628, 6.329, 12.003], [0.954, 9.727, 6.313], [6.502, 7.398, 5.317], [4.881, 6.696, 9.749], [2.992, 4.495, 9.005], [2.878, 5.903, 8.222], [8.674, 7.415, 9.671], [0.759, 0.532, 5.328], [5.803, 4.938, 5.869], [9.678, 7.114, 7.321], [5.27, 5.535, 12.099], [4.146, 1.06, 11.414], [9.866, 4.404, 7.481], [2.999, 8.318, 9.097], [9.451, 1.345, 11.728], [4.779, 7.23, 7.154], [6.358, 0.833, 6.301], [8.476, 0.258, 11.025], [8.28, 4.0, 5.472], [10.03, 7.358, 5.758], [0.396, 3.266, 5.373], [7.738, 0.859, 7.2], [6.424, 4.426, 10.005], [0.888, 8.255, 5.632], [6.811, 3.658, 6.063], [9.986, 6.822, 10.485], [2.244, 9.849, 11.068], [4.859, 0.7, 7.017], [0.074, 4.149, 8.885], [3.112, 7.304, 11.552], [5.848, 2.895, 12.051], [3.263, 0.778, 7.452], [5.82, 3.398, 8.892], [3.238, 4.821, 10.594], [3.914, 7.117, 8.498], [10.159, 9.804, 7.335], [5.652, 1.564, 11.12], [6.037, 6.415, 6.512], [4.265, 3.652, 8.479], [10.348, 3.745, 12.21], [5.811, 1.939, 9.556], [1.628, 3.713, 8.742], [4.124, 6.111, 11.08], [0.844, 1.93, 6.178], [7.196, 6.24, 7.671], [6.655, 10.052, 5.32], [10.175, 5.834, 5.191], [1.529, 1.871, 11.099], [0.016, 5.523, 9.709], [2.39, 1.992, 6.741], [0.701, 7.883, 10.51], [2.722, 0.834, 10.641], [7.415, 8.677, 5.714], [8.633, 9.427, 12.0], [9.919, 2.98, 9.79], [3.056, 0.932, 9.056], [9.21, 0.554, 7.847], [8.287, 7.394, 8.089], [0.004, 2.462, 11.222], [6.299, 2.237, 5.457], [8.869, 8.301, 5.07], [2.256, 8.325, 10.567], [10.222, 1.77, 7.378], [7.734, 4.618, 12.379], [6.888, 0.54, 11.295], [6.341, 4.379, 11.614], [7.6, 8.695, 7.357], [8.911, 0.232, 9.445], [2.43, 9.941, 6.981], [9.321, 4.895, 12.727], [2.789, 2.794, 21.056], [2.778, 8.03, 21.012], [6.268, 5.552, 21.265], [6.238, 9.055, 24.919], [6.233, 9.555, 19.571], [9.686, 8.048, 21.026], [2.74, 9.057, 24.92], [8.705, 2.576, 15.451], [9.761, 0.306, 21.317], [9.79, 9.627, 19.681], [2.635, 4.497, 17.415], [4.485, 6.652, 22.916], [4.516, 5.552, 19.331], [9.732, 4.405, 17.275], [4.483, 2.654, 24.492], [9.736, 6.616, 24.877], [0.987, 9.376, 23.107], [2.737, 3.802, 24.93], [7.973, 5.538, 19.275], [6.234, 1.361, 24.863], [6.216, 2.808, 20.896], [2.737, 10.492, 23.387], [0.979, 1.406, 22.907], [6.239, 10.492, 23.39], [4.483, 1.401, 22.907], [1.052, 5.478, 15.725], [9.738, 10.496, 23.393], [9.738, 9.059, 24.925], [7.959, 0.24, 19.436], [4.488, 9.374, 23.101], [7.987, 1.405, 22.911], [4.488, 7.908, 24.497], [0.971, 1.799, 20.815], [9.628, 4.211, 19.527], [0.984, 2.654, 24.497], [2.842, 4.232, 19.554], [6.232, 3.803, 24.92], [1.008, 7.006, 20.814], [8.003, 6.812, 20.802], [6.238, 4.268, 19.267], [7.99, 7.908, 24.498], [6.362, 8.054, 20.908], [6.235, 5.242, 23.396], [2.735, 5.243, 23.403], [4.54, 6.92, 20.768], [2.411, 10.292, 17.478], [0.987, 7.91, 24.502], [9.735, 1.363, 24.868], [0.923, 5.824, 19.057], [4.422, 3.0, 19.135], [0.794, 0.535, 19.28], [9.737, 5.246, 23.404], [7.99, 6.654, 22.915], [2.812, 9.526, 19.485], [9.785, 5.499, 21.191], [6.175, 0.247, 21.265], [7.988, 4.128, 23.11], [7.991, 9.377, 23.105], [2.647, 5.513, 21.189], [2.737, 6.615, 24.873], [8.032, 2.995, 19.172], [2.733, 1.361, 24.858], [0.986, 4.129, 23.115], [6.24, 6.612, 24.868], [7.949, 1.714, 20.804], [2.769, 0.248, 21.129], [4.482, 4.125, 23.105], [7.985, 2.656, 24.497], [9.734, 3.805, 24.929], [4.51, 1.682, 20.756], [9.683, 2.82, 21.062], [0.983, 6.657, 22.919], [9.347, 4.886, 14.35], [6.792, 9.588, 17.291], [8.164, 8.458, 17.06], [7.718, 9.16, 13.665], [5.723, 1.586, 16.95], [0.441, 2.103, 16.883], [10.037, 3.61, 15.719], [6.799, 7.718, 13.582], [0.779, 0.327, 16.928], [7.341, 7.041, 16.591], [9.962, 7.342, 17.054], [1.011, 8.495, 19.345], [3.731, 4.99, 14.8], [6.408, 5.172, 15.116], [8.676, 8.972, 15.204], [2.291, 7.493, 17.109], [8.169, 8.242, 18.96], [1.155, 3.242, 14.778], [6.199, 4.04, 17.315], [0.761, 10.4, 15.299], [4.507, 8.381, 19.242], [0.981, 6.445, 17.232], [9.736, 9.878, 17.51], [2.701, 3.934, 15.696], [0.985, 3.312, 19.388], [4.671, 0.367, 19.174], [6.653, 10.43, 14.054], [3.594, 2.449, 15.775]]}, "structure_after_r2SCAN": {"cell_angstrom": [10.5, 10.5, 30.0], "elements": "Si O O Si O O Si O O O O O O O O O O O Si Si O Si O O O O Si Si O O Si O O Si Si O Si O Si Si O O O O Si Si O O O O O O O Si Si O O O Si Si Si O O Si O O O Si O O O Si O O O O Hf O O O O Hf O O O O Hf O O O O O O Hf O Hf O O Hf O O O O Hf Hf Hf Hf Hf O Hf Hf Hf Hf O Hf Hf Hf O Hf O O O O Hf O Hf O O O O O O O O O O Hf O O Hf O Hf O O O O Mo Mo Ba O Mo O Mo O O O O Ba O O O O O O O Mo O Mo O O O O", "tags": "0010011010001101100100001001101110110010011110000110110111001001011101011112112111121122221212222122122211212111212211221112211122121222112221121111111111111111111111111111", "positions_angstrom": [[9.808, 4.388, 5.866], [6.827, 3.411, 7.66], [9.653, 6.363, 11.982], [0.954, 9.727, 6.313], [6.502, 7.398, 5.317], [4.89, 6.689, 9.731], [2.998, 4.5, 9.013], [2.878, 5.903, 8.222], [8.684, 7.423, 9.663], [0.759, 0.532, 5.328], [5.803, 4.938, 5.869], [9.678, 7.114, 7.321], [5.332, 5.575, 12.062], [4.159, 1.082, 11.412], [9.866, 4.404, 7.481], [3.015, 8.327, 9.094], [9.441, 1.396, 11.718], [4.779, 7.23, 7.154], [6.358, 0.833, 6.301], [8.489, 0.299, 11.001], [8.28, 4.0, 5.472], [10.03, 7.358, 5.758], [0.396, 3.266, 5.373], [7.738, 0.859, 7.2], [6.456, 4.419, 10.004], [0.888, 8.255, 5.632], [6.811, 3.658, 6.063], [10.008, 6.841, 10.467], [2.275, 9.853, 11.071], [4.859, 0.7, 7.017], [0.084, 4.161, 8.881], [3.141, 7.312, 11.543], [5.88, 2.912, 12.048], [3.263, 0.778, 7.452], [5.826, 3.403, 8.9], [3.262, 4.826, 10.596], [3.914, 7.117, 8.498], [10.159, 9.804, 7.335], [5.668, 1.581, 11.125], [6.037, 6.415, 6.512], [4.265, 3.652, 8.479], [10.396, 3.787, 12.141], [5.817, 1.943, 9.557], [1.636, 3.719, 8.739], [4.152, 6.118, 11.08], [0.844, 1.93, 6.178], [7.196, 6.24, 7.671], [6.655, 10.052, 5.32], [10.175, 5.834, 5.191], [1.533, 1.868, 11.066], [0.03, 5.539, 9.691], [2.39, 1.992, 6.741], [0.727, 7.895, 10.483], [2.738, 0.839, 10.644], [7.415, 8.677, 5.714], [8.742, 9.429, 11.862], [9.923, 2.984, 9.765], [3.068, 0.925, 9.055], [9.21, 0.554, 7.847], [8.287, 7.394, 8.089], [0.02, 2.479, 11.198], [6.299, 2.237, 5.457], [8.869, 8.301, 5.07], [2.281, 8.332, 10.568], [10.222, 1.77, 7.378], [7.783, 4.63, 12.382], [6.903, 0.55, 11.298], [6.384, 4.395, 11.62], [7.6, 8.695, 7.357], [8.917, 0.259, 9.43], [2.43, 9.941, 6.981], [9.376, 4.92, 12.699], [3.458, 2.921, 20.795], [3.453, 8.148, 20.733], [6.937, 5.66, 20.978], [6.922, 9.174, 24.642], [6.887, 9.668, 19.307], [10.384, 8.158, 20.755], [3.423, 9.176, 24.644], [9.248, 2.392, 15.312], [10.465, 0.416, 21.033], [10.497, 9.724, 19.418], [3.232, 4.552, 17.091], [5.168, 6.771, 22.64], [5.192, 5.643, 19.025], [10.243, 4.34, 17.078], [5.166, 2.773, 24.216], [10.42, 6.735, 24.601], [1.67, 9.495, 22.831], [3.42, 3.921, 24.654], [8.634, 5.622, 19.01], [6.917, 1.48, 24.587], [6.874, 2.902, 20.63], [3.42, 10.61, 23.111], [1.662, 1.525, 22.631], [6.922, 10.611, 23.114], [5.166, 1.52, 22.63], [1.478, 5.436, 15.492], [10.421, 10.615, 23.117], [10.422, 9.178, 24.649], [8.658, 0.29, 19.193], [5.171, 9.493, 22.825], [8.67, 1.524, 22.635], [5.172, 8.027, 24.221], [1.654, 1.899, 20.551], [10.29, 4.282, 19.281], [1.667, 2.773, 24.221], [3.508, 4.319, 19.261], [6.915, 3.922, 24.644], [1.693, 7.103, 20.534], [8.684, 6.906, 20.537], [6.915, 4.324, 19.021], [8.673, 8.027, 24.222], [7.047, 8.153, 20.606], [6.918, 5.361, 23.12], [3.419, 5.362, 23.126], [5.217, 7.014, 20.476], [3.106, 10.368, 17.174], [1.671, 8.029, 24.226], [10.418, 1.482, 24.592], [1.574, 5.913, 18.742], [5.061, 3.076, 18.859], [1.531, 0.594, 19.017], [10.42, 5.365, 23.127], [8.673, 6.773, 22.639], [3.478, 9.632, 19.223], [10.473, 5.612, 20.908], [6.843, 0.355, 20.984], [8.671, 4.247, 22.834], [8.674, 9.496, 22.829], [3.321, 5.63, 20.878], [3.42, 6.734, 24.597], [8.692, 3.071, 18.942], [3.416, 1.48, 24.582], [1.669, 4.248, 22.839], [6.923, 6.731, 24.592], [8.622, 1.792, 20.538], [3.444, 0.365, 20.866], [5.165, 4.244, 22.829], [8.668, 2.775, 24.221], [10.417, 3.924, 24.653], [5.163, 1.788, 20.497], [10.356, 2.912, 20.808], [1.666, 6.776, 22.643], [9.505, 4.897, 14.307], [7.46, 9.698, 17.065], [8.839, 8.572, 16.863], [8.009, 9.182, 13.606], [6.114, 1.614, 16.622], [1.16, 2.202, 16.644], [10.43, 3.592, 15.496], [7.093, 7.73, 13.616], [1.472, 0.423, 16.645], [8.026, 7.149, 16.392], [10.644, 7.47, 16.753], [1.703, 8.547, 19.018], [4.016, 4.893, 14.408], [6.542, 5.476, 15.14], [9.217, 9.059, 14.924], [2.97, 7.474, 16.646], [8.903, 8.297, 18.7], [1.454, 3.264, 14.434], [6.819, 4.043, 17.072], [1.431, 10.526, 15.007], [5.177, 8.469, 18.953], [1.613, 6.512, 16.933], [10.42, 9.989, 17.233], [3.033, 3.891, 15.403], [1.652, 3.399, 19.123], [5.318, 0.457, 18.911], [6.976, 10.453, 14.089], [3.924, 2.404, 15.46]]}, "run_times": ["melt and quench of 2 cells with the learned potential PET-MAD, 64 runs (172 atoms): 2,215 to 5,011 s each on 4 vCPUs (AMD EPYC, Intel Xeon).", "r²SCAN relaxation, 128 runs (172 atoms): 112 to 2,247 s each on 16 vCPUs (AMD EPYC, Intel Xeon).", "HSE06 single point, 4 runs (172 atoms): 556 to 752 s each on 16 vCPUs (AMD EPYC, Intel Xeon)."]}